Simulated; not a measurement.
{"step": "NH* → H* + N*", "face": "CoAl(110)", "about": "Part of a network of reactions for the thermal atomic layer deposition of CoAl on itself. The slab was cut from the crystal at rev-vdW-DF2's lattice (a = 2.839 Å), and is 6.2 Å thick, with its lowest 50% of atoms held and Al and Co outermost. It's the face that NiAl and RhAl have lowest in rev-vdW-DF2, and its surface energy is 5% above that of CoAl's own lowest, (210), at the middle of the film's range of chemical potentials. In rev-vdW-DF2's tests of this slab with Cl, CO and an adatom, a finer k-mesh than the energies' moved an energy of adsorption by up to 0.02 eV (0.8%), a wider cell (where the site was the same) by 0.006 eV (0.3%), and more held layers by 0.04 eV (1.9%), where the percentages are of those energies' mean size. The clean slab has no moment in rev-vdW-DF2, but r²SCAN+rVV10 has a magnetic state that is 41 meV an atom lower, which isn't used.", "method": "Plane-wave PAW DFT in our DFT code. rev-vdW-DF2 made the structures and vibrations, from starts that learned potentials proposed, and r²SCAN+rVV10, optB88-vdW and RPBE are single points on those structures. optB88-vdW is close kin to rev-vdW-DF2, so their agreement shows little, and RPBE has no dispersion, so it binds large fragments too weakly. A star marks what is adsorbed. Each fragment is alone in its cell on a clean face, where a film that grows is crowded and rough. Energies are electronic, with no zero-point energy unless they say so. The slab is Al32Co32, with its lowest 32 atoms held, in a cell of 0.91 nm² by 22.5 Å, with a dipole correction. Its k-mesh is 2×2 shifted for structures and 3×3 shifted for energies, which are extrapolated from a Gaussian smearing of 0.2 eV. Each energy had a search for lower electronic states. rev-vdW-DF2's also tested for a magnet, and the other methods have spin only where it found one. Wavenumbers are with the slab held still, so by the reduced mass the stretch of a bond to one of its atoms is too low, by up to about half where that atom is much the lighter. Reactants and products are each at their lowest found, and apart, from runs that aren't among those timed here. Atoms count as bonded within 1.22 times the sum of their covalent radii plus 0.1 Å, and hollows of different stacking aren't told apart.", "search": "The learned potential PET-MAD began 18 scans and 40 guesses with the bonds half made, and refined the lowest, which it also tried at 24 other places. Another learned potential climbed from 32 copies of the lowest tops. DFT tried 2 of the lowest paths, and a lower one may exist. Moves between sites and conformers are taken to be faster than the step. One calculator jumped between all these structures, which is the likely cause of any warning on its trajectory's energy.", "known_errors": ["Against 15 barriers of small molecules on Ru, Rh, Ir and NiAl, derived from measurements (three are those of functionals that match molecular beams, one of them RPBE), the mean absolute error was 0.41 eV (46% of the mean size) in rev-vdW-DF2, 0.50 (55%) in r²SCAN+rVV10, 0.35 (39%) in optB88-vdW and 0.16 (18%) in RPBE. On average rev-vdW-DF2 put the 7 from the gas 0.56 eV (77%) too low, the 5 splittings on the surface 0.29 eV (31%) too low and the 3 recombinations 0.28 eV (22%) too high. In rev-vdW-DF2, 29 differences between them of over 0.2 eV (0.87 on average) were 58% off, and 86% had the right sign. So rev-vdW-DF2 missed our pass mark (0.2 eV and 25%, with differences under 50% off and 85% right in sign). RPBE met it. Trends between faces are barely tested. No measured case had a halogen, a precursor or a large ligand, or was on Mo or a silicide.", "A random 162 steps were searched again on PET-MAD alone, about three times as hard and from another seed. In rev-vdW-DF2 its top was over 0.1 eV lower (about 14% of a typical barrier) in 24, and that much higher in 11. Only 10 of the lower ones were converged saddles that lead to the products, and those were at most 0.5 eV lower.", "As a test of the program alone, VASP made r²SCAN+rVV10 single points on the same structures for 1099 steps of smaller fragments without spin. Its barriers differed from our DFT code's by a mean 0.004 eV (0.6% of their mean size), and by at most 0.03."], "outcome": "The top is a saddle that was converged on DFT's forces, with a negative curvature along its mode. DFT relaxations from its two sides gave the structures before and after it. Those could stop at 0.05 eV/Å, so either may be a shelf and no true minimum.", "top_above_the_reactants_eV": {"rev-vdW-DF2": 1.39, "r²SCAN+rVV10": 1.47, "optB88-vdW": 1.43, "RPBE": 1.42, "range": "0.08 eV, 6% of their mean size (0.08 eV without RPBE)"}, "reaction_energy_eV": {"rev-vdW-DF2": -0.18, "r²SCAN+rVV10": -0.3, "optB88-vdW": -0.12, "RPBE": -0.02, "range": "0.28 eV, 181% of their mean size (0.18 eV without RPBE)", "signs": "too near zero to tell"}, "rates": {"about": "By transition-state theory, at kT/h over the highest in free energy of the top and the two sides, with no tunnelling, diffusion or count of equivalent paths. Where two fragments meet, a constant is per site, and is to be multiplied by both coverages. The adsorbate's atoms vibrate harmonically on a rigid slab, with imaginary modes and those under 50 cm⁻¹ raised to that, which understates the entropy of what is loosely bound.", "°C": [200, 300, 400], "forward": {"rev-vdW-DF2_zero_point_change_to_the_top_eV": -0.17, "rev-vdW-DF2_prefactor_over_the_top_at_300_°C_per_s": "2.0e+13", "log10_rate_constant_per_s": {"rev-vdW-DF2": [0.3, 2.6, 4.3], "r²SCAN+rVV10": [-0.6, 1.9, 3.7], "optB88-vdW": [-0.2, 2.2, 4.0], "RPBE": [-0.1, 2.3, 4.0], "range": [0.9, 0.7, 0.6], "range_without_RPBE": [0.9, 0.7, 0.6]}}, "backward": {"rev-vdW-DF2_zero_point_change_to_the_top_eV": -0.04, "rev-vdW-DF2_prefactor_over_the_top_at_300_°C_per_s": "1.5e+13", "log10_rate_constant_per_s": {"rev-vdW-DF2": [-3.1, -0.2, 1.8], "r²SCAN+rVV10": [-5.3, -2.0, 0.3], "optB88-vdW": [-2.9, -0.1, 2.0], "RPBE": [-1.8, 0.9, 2.8], "range": [3.5, 2.9, 2.5], "range_without_RPBE": [2.4, 1.9, 1.7]}}}, "in_rev-vdW-DF2": {"apart": {"NH*": "N to 1 Al and 2 Co", "H*": "H to 2 Co", "N*": "N to 3 Al and 2 Co"}, "along_the_path": {"before": {"eV_against_the_top_on_the_structures_mesh": -1.42, "parting_N1–H2_Å": 1.02, "bonded": "N to 1 Al and 2 Co"}, "top": {"eV_against_the_top_on_the_structures_mesh": 0.0, "parting_N1–H2_Å": 1.56, "bonded": "N to 1 Al and 2 Co; H to 1 Co"}, "after": {"eV_against_the_top_on_the_structures_mesh": -0.97, "parting_N1–H2_Å": 2.88, "bonded": "N to 1 Al and 2 Co; H to 2 Co"}}, "at_the_top": {"bonds_to_the_slab_Å": {"N1–Co(s)": [1.78, 1.89], "N1–Al(s)": [1.88], "H2–Co(s)": [1.53]}, "bader_charge_e": -1.22, "bader_charges_e": {"N1": -1.24, "H2": 0.03}, "work_function_eV": {"clean": 5.0, "with_it": 5.04}, "d_band_centre_of_the_bonded_atoms_when_clean_eV": -0.72, "largest_move_of_a_slab_atom_Å": 0.28, "wavenumbers_cm-1": "1010i 197 383 467 531 1791", "structure_Å": "N1 0.00 0.00 1.00; H2 -0.46 -1.43 1.43; Al(s) -1.39 0.91 0.13; Co(s) 1.24 0.65 -0.11; Co(s) -0.28 -1.51 -0.09"}}, "run_times": ["a search for a fragment's poses with the learned potential PET-MAD (66 atoms): 89 s on 16 vCPUs (AMD EPYC).", "a search for a step's saddles with the learned potential PET-MAD (66 atoms): 512 s on 16 vCPUs (AMD EPYC).", "rev-vdW-DF2 search for a saddle and its ends in our DFT code, with the learned potential PET-MAD choosing the steps (66 atoms): 436 s on 16 vCPUs (AMD EPYC).", "rev-vdW-DF2 relaxation of a slab in our DFT code (64 atoms): 17 s on 16 vCPUs (AMD EPYC).", "rev-vdW-DF2 single point on a slab in our DFT code, with a search for lower electronic states, 3 runs (64 to 66 atoms): 11 to 609 s each on 16 vCPUs (AMD EPYC, Intel Xeon).", "r²SCAN+rVV10 single point on a slab in our DFT code, with a search for lower electronic states, 2 runs (64 to 66 atoms): 62 to 97 s each on 16 vCPUs (AMD EPYC, Intel Xeon).", "optB88-vdW single point on a slab in our DFT code, with a search for lower electronic states, 2 runs (64 to 66 atoms): 23 to 36 s each on 16 vCPUs (AMD EPYC).", "RPBE single point on a slab in our DFT code, with a search for lower electronic states, 2 runs (64 to 66 atoms): 15 to 31 s each on 16 vCPUs (AMD EPYC).", "searches for saddles and their ends with a learned potential, and not DFT (66 atoms): 11 s on one shared H100.", "rev-vdW-DF2 force constants of an adsorbate by finite differences in our DFT code (66 atoms): 136 s on 16 vCPUs (AMD EPYC)."]}